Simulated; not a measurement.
{"formula": "NaBiTe2", "space_group": "R-3m", "property": "relaxed structure and formation energy", "method": {"name": "r²SCAN+rVV10", "program": "dft", "known_error": "On compounds with a large volume per atom in our tests, it missed measured formation enthalpies by 0.06 eV per atom and volumes by 1.7% on average. Its competing phases and elements may have used any of our builds. Put on one zero, their energies agreed within 0.13 meV per atom in nine of ten, but about one magnetic run in fifty ended in another state."}, "notes": ["A learned potential took the relaxation's first steps, and DFT finished it. No distortion of lower symmetry was looked for, except any that an order of spins or orbitals brings, so the crystal may be unstable against one.", "The values with spin–orbit coupling rest on a further run, with no atom moved. All the others leave it out. In our tests on four compounds of Pb, formation energies lay 0.12 eV per atom below measured enthalpies on average without the coupling, and 0.03 below with it.", "The hull is built from a list of measured and predicted phases of these elements, in the same method. Most of those were relaxed by a learned potential and then loosely by DFT, which in a few left the potential's cell as it was.", "Without spin–orbit coupling, which lowers free atoms of Tl, Pb, Bi and Po, the cohesive energy is too high.", "The formation energy is relative to bcc Na, rhombohedral Bi and trigonal Te.", "The relaxed crystal is itself among the listed phases, one from the Materials Project.", "Without spin–orbit coupling, the gap in r²SCAN+rVV10 of a compound of Pb, Bi or Po can be far wider than the real one, as it is in PbTe and Bi₂Te₃.", "With spin–orbit coupling a gap in r²SCAN+rVV10 is usually too narrow, so it needn't be nearer the real one than the gap without."], "structure": {"cell": {"a": 4.455, "c": 22.524}, "sites": [["Na", "3a", 0, 0, 0], ["Bi", "3b", 0, 0, 0.5], ["Te", "6c", 0, 0, 0.2468]], "relaxed_in": "r²SCAN+rVV10", "before_relaxation": {"source": "a calculated one from the Materials Project", "space_group": "R-3m", "cell": {"a": 4.482, "c": 22.755}, "sites": [["Na", "3a", 0, 0, 0], ["Bi", "3b", 0, 0, 0.5], ["Te", "6c", 0, 0, 0.246]]}}, "values": {"formation_energy_eV_per_atom": -0.643, "energy_above_hull_meV_per_atom": 0, "cohesive_energy_eV_per_atom": 2.82, "band_gap_eV": 1.41, "gap_is_direct": false, "least_direct_gap_eV": 1.64, "density_g_per_cm3": 6.27, "volume_Å3_per_atom": 32.27, "magnetic_order": "none", "formation_energy_with_spin_orbit_eV_per_atom": -0.58, "band_gap_with_spin_orbit_eV": 0.64, "least_direct_gap_with_spin_orbit_eV": 0.73, "dimensions_of_bonding": 3, "is_polar": false, "nearest_neighbours_Å": {"Bi–Te": 3.14, "Na–Te": 3.23}, "neighbours": {"Na": "6 Te at 3.23 Å [NaTe₆ octahedron]", "Bi": "6 Te at 3.14 Å [BiTe₆ octahedron]", "Te": "3 Bi at 3.14 Å and 3 Na at 3.23 Å"}, "lowest_mixture_of_other_formulas": [{"formula": "Bi2Te3", "space_group": "R-3m", "share_of_atoms": 0.625, "formation_energy_eV_per_atom": -0.268, "structure_is_from": "the Materials Project"}, {"formula": "Na2Te", "space_group": "Fm-3m", "share_of_atoms": 0.375, "formation_energy_eV_per_atom": -1.104, "structure_is_from": "the Materials Project"}], "energy_above_that_mixture_meV_per_atom": -62}, "notes_on_the_results": {"notes": ["Through its 6 Te, Na shares edges with 6 Na and 6 Bi, and corners with 6 Bi. Through its 6 Te, Bi shares edges with 6 Na and 6 Bi, and corners with 6 Na.", "Learned potentials relaxed some other structures of this formula and put them higher, and DFT didn't calculate them. The nearest is in space group P4/mmm, and is estimated to lie about 110 meV per atom higher.", "No moments survive from a start with parallel spins.", "The band gap is indirect, from a point near k = (0.14, 0, 0.71) to the zone-boundary point k = (0, 0, 1.5). The least direct gap lies at the zone-boundary point k = (0, 0, 1.5). Here k is in the reciprocal axes of the conventional cell."]}, "run_times": {"relaxation_and_ground_state": ["r²SCAN+rVV10 single point, 3 runs (4 atoms): from 3 s (49 k-points) to 6 s (338 k-points) on 4 vCPUs, summing to 15 s.", "r²SCAN+rVV10 relaxation (4 atoms, 64 k-points, 6 steps): 5 s on 4 vCPUs (AMD EPYC 9R45).", "r²SCAN+rVV10 single point with band energies, 3 runs (4 atoms, 75 k-points): from 4 s (bands at 69 k-points) to 4 s (bands at 29 k-points) on 4 vCPUs (AMD EPYC 9R45), summing to 12 s.", "r²SCAN+rVV10+SOC single point with band energies, 2 runs (4 atoms, 49 k-points): 5 s (bands at 11 k-points) and 8 s (with a search for the band edges over many further k-points) on 4 vCPUs.", "Together these used 3.0 vCPU-minutes."]}}